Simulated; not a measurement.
{"material": "amorphous Ta₅₂Sc₂₆Hf₁₇Si₅ oxide", "nominal_atomic_percent": {"Hf": 5.43, "O": 68.05, "Sc": 8.31, "Si": 1.6, "Ta": 16.61}, "how_its_cells_were_made": "The learned potential PET-MAD-S 1.6 cooled 6 melts of about 98 atoms (starting temperature 3800 to 4500 K) at 85 to 98 K/ps, with its pressure corrected to DFT's, to 45% of their starting temperature, and then to 300 K in a few ps. VASP, in r²SCAN+rVV10 without spin, then relaxed each glass's atoms and volume at 0 K. Springs kept the hot anions from pairing. So fast a quench leaves more disorder than a real glass has, and the composition may really crystallise or unmix.", "cell": "Number 4 of 6. One cell's values scatter about the glass's.", "atoms_in_the_cell": {"Hf": 5, "O": 66, "Sc": 8, "Si": 2, "Ta": 16}, "structure": {"method": "A learned potential's quench, last relaxed in r²SCAN+rVV10 by our DFT code.", "cubic_cell_side_angstrom": 10.71, "positions_angstrom": {"Hf": [[0.72, 1.17, 0.79], [3.49, 1.58, 9.49], [8.02, 8.6, 0.62], [10.47, 9.79, 5.91], [3.43, 6.9, 7.03]], "O": [[9.32, 0.76, 5.95], [2.59, 8.77, 7.34], [3.01, 0.47, 7.78], [0.02, 4.55, 2.44], [2.49, 4.88, 0.78], [6.18, 9.14, 0.11], [9.08, 8.98, 9.65], [3.49, 10.03, 10.08], [10.44, 2.44, 4.4], [1.36, 0.34, 5.68], [10.19, 4.58, 6.51], [6.97, 4.88, 6.55], [1.13, 8.28, 9.64], [7.81, 4.2, 1.89], [1.46, 1.31, 2.8], [3.73, 8.31, 5.13], [6.54, 7.27, 4.71], [1.06, 6.37, 4.11], [1.71, 5.73, 6.71], [4.76, 2.75, 10.69], [10.58, 3.05, 8.7], [3.06, 9.91, 2.08], [8.54, 9.18, 5.44], [7.05, 1.87, 5.97], [3.57, 5.89, 3.1], [2.29, 3.7, 3.78], [1.42, 0.81, 9.65], [5.34, 0.33, 1.9], [8.38, 6.77, 7.86], [6.75, 10.36, 4.12], [8.35, 3.8, 4.49], [5.06, 8.28, 2.6], [9.46, 0.81, 9.83], [8.03, 2.78, 8.02], [8.53, 4.57, 10.02], [7.35, 7.12, 1.94], [0.6, 5.63, 9.13], [3.78, 7.45, 0.31], [4.72, 3.19, 6.07], [9.98, 2.52, 0.87], [9.15, 6.85, 0.14], [5.77, 4.84, 0.8], [10.63, 7.77, 6.66], [10.69, 10.08, 7.97], [5.7, 4.47, 8.62], [2.7, 3.39, 8.95], [5.51, 10.25, 6.44], [5.94, 5.03, 3.71], [1.36, 7.06, 1.65], [5.41, 7.33, 7.51], [7.9, 10.03, 2.01], [1.62, 3.0, 6.4], [7.28, 2.25, 0.01], [4.68, 2.69, 2.65], [9.52, 8.18, 2.42], [0.63, 9.13, 4.19], [4.24, 5.8, 5.57], [2.74, 1.68, 0.8], [3.31, 6.03, 8.86], [6.64, 6.64, 10.0], [3.41, 1.11, 4.43], [0.31, 10.01, 1.22], [5.25, 1.7, 8.41], [9.01, 6.49, 4.66], [7.34, 1.86, 2.63], [7.94, 10.42, 7.88]], "Sc": [[3.53, 10.28, 6.05], [9.34, 3.15, 2.75], [9.09, 2.73, 6.1], [7.89, 8.42, 3.72], [4.2, 4.65, 10.15], [4.24, 4.08, 4.34], [2.01, 6.6, 10.38], [9.98, 7.17, 8.97]], "Si": [[6.81, 0.34, 2.65], [9.26, 10.33, 8.79]], "Ta": [[1.5, 2.02, 4.79], [6.65, 6.19, 8.17], [1.74, 5.21, 2.55], [8.86, 2.74, 9.74], [6.13, 3.02, 1.34], [4.47, 9.01, 0.88], [4.69, 7.11, 4.06], [6.01, 2.94, 7.35], [1.95, 9.82, 8.85], [0.56, 8.61, 2.43], [7.41, 5.38, 4.81], [0.03, 6.21, 5.65], [1.19, 4.15, 7.96], [7.27, 10.66, 6.07], [7.66, 5.69, 0.68], [3.45, 1.04, 2.5]]}}, "density": {"method": "The volume that VASP's r²SCAN+rVV10 gave after the learned potential's quench.", "known_error": "It was 4% from the measured density (root mean square) in 45 oxide glasses and dense films.", "g_per_cm3": 7.11}, "thermal_conductivity": {"method": "Calculated by the harmonic theory of Allen and Feldman, in r²SCAN+rVV10 without spin, by our plane-wave PAW DFT code. That relaxed the cell's atoms again at its volume, to 0.003 eV/Å, and found its force constants by perturbation theory, at 500 eV and Γ. They were interpolated to 4×4×4 wavevectors, with the long-ranged forces of the Born charges. A mode's diffusivity sums its couplings to the others by the heat flux, and we gave that sum's delta function a Gaussian's standard deviation of 1.2 meV, which is four spacings of the lower half of the modes. The modes have Bose–Einstein statistics, and the structure is frozen at every temperature. Anharmonicity, the long free paths of sound waves, any electrons' heat and a film's interfaces are left out.", "known_error": "It usually reads low, and it failed its check on films. For about 55 bulk oxide glasses at room temperature, it gave a median 0.8 of the measured value, and 0.65 to 1.1 for eight in ten. About a quarter of those were measured as diffusivities, which we multiplied by our own heat capacities. For 19 oxide and nitride films the median was 0.8 too, but that range was 0.5 to 1.6, and it predicted the changes between one laboratory's films no better than assuming none. In–Zn and In–Ga–Zn oxides read 0.45 to 0.75, and no oxide of Hf or Zr could be checked. Other temperatures are nearly unchecked, and the cold values can be much lower still, as Si₃N₄'s was at 100 K.", "cautions": ["Some of these results are doubtful; see the notes after them."], "at_300_k_w_per_m_k": 0.82, "along_x_y_and_z_at_300_k_w_per_m_k": [0.811, 0.779, 0.869], "by_temperature_w_per_m_k": {"100 K": 0.393, "150 K": 0.552, "200 K": 0.67, "250 K": 0.756, "300 K": 0.82, "400 K": 0.902, "500 K": 0.95, "600 K": 0.98}, "notes_on_the_results": {"cautions": ["In this cell, some interpolated modes away from Γ are imaginary, and are left out."]}}, "dielectric_response": {"method": "Perturbation theory in r²SCAN+rVV10 by our DFT code, on a shifted 2×2×2 mesh, with the ions' part from the harmonic modes at Γ. One soft mode can dominate that part in a cell.", "known_error": "These weren't themselves checked against measurements. In 356 oxide cells both constants were a median 2% above those of a method in VASP, whose static constant erred by about 25% against measured oxides. That one was 1.6 to 1.8 times too high for five of nine films with much La or Zr, and only 0.4 to 0.6 of the four highest measured constants, those of Nb₂O₅, SrTa₂O₆, LaLuO₃ and a bismuth borate.", "electronic_dielectric_constant": 4.3, "static_dielectric_constant": 20.9, "mean_born_charges_e": {"Hf": 5.22, "O": -2.46, "Sc": 4.17, "Si": 3.75, "Ta": 5.96}}, "run_times": ["r²SCAN+rVV10 relaxation, perturbation theory with a field and Allen–Feldman sums in our DFT code (97 atoms): 547 s on 16 vCPUs (AMD EPYC)."]}